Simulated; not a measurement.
{"formula": "Na3Tl2I5", "space_group": "R-3m", "property": "refractive index and optical absorption", "method": {"name": "r²SCAN+rVV10 by independent particles, moved to HSE06's gap, without excitons, local fields, phonons or spin–orbit coupling", "program": "dft", "known_error": "In our tests on 54 crystals with direct gaps over 1.2 eV, it missed the refractive index measured below the gap by 3% on average, while Abbe numbers were about a quarter too high, and absorption near the edge was often only half the measured."}, "notes": ["If p, d or f levels of Tl and I form a band edge, spin–orbit coupling mixes them, which can shrink the spread between polarisations.", "The onsets share the error of HSE06's gap. In our tests on ten halides of Tl or Pb, HSE06 without spin–orbit coupling missed the measured gap by 0.3 eV on average, either way.", "In our tests on five halides of Tl or Pb, HSE06's gap with the coupling was 0.4 to 1.0 eV narrower than the measured one.", "The remaining notes are on the crystal's structure and ground state.", "Without spin–orbit coupling, the gap in r²SCAN+rVV10 of a halide of Tl or Pb is typically about 10% too narrow.", "With spin–orbit coupling a gap in r²SCAN+rVV10 is usually too narrow, so it needn't be nearer the real one than the gap without."], "caution": "Some of these results are doubtful; see the notes after them.", "values": {"refractive_index_at_long_wavelengths": 2.08, "electronic_permittivity": 4.34, "refractive_index_at_589_nm": 2.18, "refractive_index_at_589_nm_by_polarisation": {"across c": 2.15, "along c": 2.24}, "birefringence_at_long_wavelengths": 0.066, "birefringence_at_589_nm": 0.082, "abbe_number": 15, "onset_of_direct_absorption_at_1_per_μm_eV": 3.82, "onset_above_band_gap_eV": 0.36, "onset_of_direct_absorption_at_10_per_μm_eV": 4.32, "direct_absorption_at_589_nm_per_μm": 0, "efficiency_of_an_ideal_solar_cell_0.5_μm_thick_by_direct_absorption_percent": 0.4}, "structure": {"cell": {"a": 4.622, "c": 58.963}, "sites": [["Na", "3a", 0, 0, 0], ["Na", "6c", 0, 0, 0.1974], ["Tl", "6c", 0, 0, 0.4013], ["I", "3b", 0, 0, 0.5], ["I", "6c", 0, 0, 0.1057], ["I", "6c", 0, 0, 0.303]], "relaxed_in": "r²SCAN+rVV10", "starting_structure": "a calculated one, made by putting other elements into a structure from the Materials Project or the Crystallography Open Database and relaxing it with the learned potential PET-OMat"}, "ground_state": {"method": "r²SCAN+rVV10", "program": "dft", "energy_above_hull_meV_per_atom": 15, "magnetic_order": "none"}, "notes_on_the_results": {"notes": ["Every transition is moved up by 0.30 eV, which makes the least direct gap 3.60 eV, as in HSE06. The band gap in HSE06 is 3.47 eV, and without phonons nothing is absorbed between the two.", "The transition across r²SCAN+rVV10's least direct gap, at Γ, is allowed: its Kane energy 2|p|²/m is 2.06 eV, as a mean over polarisations (0.00 across c and 6.2 along c).", "Some polarisation reaches 1 per μm at 3.64 eV, and at 4.17 eV all of them do, a spread of 0.54 eV. By axis, it is first reached at 4.17 eV across c and 3.64 eV along c.", "Up to 11 eV, the mean ε₂, smoothed by 0.1 eV, has peaks of 9.0 at 5.2 eV, 5.0 at 7.6 eV and 4.7 at 8.7 eV.", "Spin–orbit coupling, which is left out, narrows the least direct gap by 0.34 eV, and may move the onsets by as much. A solar cell's efficiency could be far from this one."]}, "run_times": {"this_property": ["HSE06 single point with band energies (10 atoms, 16 k-points, bands at 2 k-points): 16 s on 16 vCPUs (Intel Xeon).", "r²SCAN+rVV10 single point with independent-particle optics (10 atoms, 49 k-points, 131 bands, k·p interpolation between the k-points): 48 s on 4 vCPUs (Intel Xeon).", "r²SCAN+rVV10 single point with independent-particle optics (10 atoms, 49 k-points, 1 k-point for the optics, 25 empty bands): 28 s on 4 vCPUs (Intel Xeon).", "Together these used 9.3 vCPU-minutes."]}}